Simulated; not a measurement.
{"formula": "TlCuTcF6", "space_group": "P312", "property": "magnetic ground state among collinear orders", "method": {"name": "r²SCAN", "program": "dft", "known_error": "On insulators without a U in our tests, it told rightly whether a magnet has a net moment or is an antiferromagnet in 124 of 135, missed measured ordered moments by 0.4 μB on average, and gave an order to 9 of 22 that really have none. Its competing phases and elements may have used any of our builds. Put on one zero, their energies agreed within 0.13 meV per atom in nine of ten, but about one magnetic run in fifty ended in another state."}, "notes": ["The moments are spins alone, and a site's is that within a sphere whose radius is about 0.4 of its atom's shortest bond. That holds only a third to three quarters of a 4d or 5d ion's spin.", "The values with spin–orbit coupling rest on a further run, with no atom moved and the spins started along c. All the others leave it out."], "caution": "Some of these results are doubtful; see the notes after them.", "values": {"magnetic_order": "ferromagnetic", "kind_of_order_is_decided_in_this_method": false, "net_moment_μB_per_formula_unit": 3.0, "magnetisation_T": 0.22, "site_moments_μB": {"Cu": 0.11, "Tc": 1.68, "F": 0.06}, "with_spin_orbit": {"sizes_of_spin_moments_μB": {"Tc": 1.68}, "net_spin_moment_μB_per_formula_unit": 2.99}, "without_it_on_the_same_k_points": {"sizes_of_spin_moments_μB": {"Tc": 1.68}, "net_spin_moment_μB_per_formula_unit": 3.0}, "list_of_orders": [{"order": "spins opposed in none of the Tc–Tc pairs at 5.60 Å and all at 5.87 Å", "energy_meV_per_magnetic_atom": -0.1}, {"order": "parallel spins", "energy_meV_per_magnetic_atom": 0}, {"order": "spins opposed in 2/3 of the Tc–Tc pairs at 5.60 Å and none at 5.87 Å", "energy_meV_per_magnetic_atom": 0.5}, {"order": "spins opposed in 2/3 of the Tc–Tc pairs at 5.60 Å and all at 5.87 Å", "energy_meV_per_magnetic_atom": 0.5}]}, "structure": {"cell": {"a": 5.596, "c": 5.865}, "sites": [["Tl", "1a", 0, 0, 0], ["Cu", "1d", "1/3", "2/3", 0.5], ["Tc", "1f", "2/3", "1/3", 0.5], ["F", "6l", 0.386, 0.0328, 0.6845]], "relaxed_in": "r²SCAN", "starting_structure": "a calculated one from the Alexandria database"}, "ground_state": {"method": "r²SCAN", "program": "dft", "energy_above_hull_meV_per_atom": 98}, "notes_on_the_results": {"notes": ["By their coarse meshes of k-points, the list's energies can be several meV off.", "The lowest orders that were compared lie within 1 meV per magnetic atom of each other, so in this method the crystal would order only below about 10 K, if at all, unless other pairs of spins couple more strongly.", "The magnetic order is undecided, since the lowest states are too close to rank with confidence. One of them has opposed spins and no net moment, and the values are for another.", "No state is clearly lower than this one, of those found from five collinear starts. The list's distances and energies, per Tc, are from rougher runs with fewer k-points, on the structure relaxed from parallel spins. With the full k-points, and relaxed only where that promised a gain, the best other state lies 0.1 meV per Tc lower. That is so slight that parallel spins are shown by convention. In the rougher runs, an opposed order at +0.5 meV per Tc has a gap in r²SCAN that is 0.09 eV wider than parallel spins'. The list leaves out the state without moments, which lies at +1786.", "Without a U, the gap in r²SCAN of a compound with moments on an open d shell can be several times too narrow."]}}